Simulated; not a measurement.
{"what": "The passage of one Ti atom through graphene with a single C vacancy whose 3 rim atoms are replaced by N.", "series": ["Metals through graphene with a single C vacancy whose 3 rim atoms are replaced by N (the metal changes)", "Ti through openings in graphene (the opening changes)"], "method": "Plane-wave PAW DFT in our DFT code, with a smooth cutoff about 510 eV, Gaussian smearing of 0.05 eV, a dipole correction and a search for lower electronic states at each minimum and top. Structures, and every value that names no other method, are from r²SCAN+rVV10 on a shifted 2×2 k-mesh, at its own lattice constant. The values of HSE06+rVV10, rev-vdW-DF2, RPBE are single points at those structures, and not their own minima or saddles. HSE06's rVV10 has our DFT code's own fitted damping. RPBE has no dispersion. Each value under energies includes the change that r²SCAN+rVV10 gave on a shifted 4×4 k-mesh. The periodic cell is neutral, with one guest, and the sheet free-standing, with no substrate, metal film or field. Energies are static, with no zero-point or thermal terms, and with collinear spin and no spin–orbit coupling.", "search": "The learned potential PET-MAD-S 1.6 proposed the structures: it dropped the atom on up to ten spots of each face (or of one, where they're alike) and put it at 16 random places in the sheet, all within 2.3 Å of the defect's middle, and relaxed 15 ways through, of which 1 had its minima relaxed in DFT. The minima and tops given here were then relaxed in r²SCAN+rVV10, with every atom free and the cell fixed, the tops by a climbing elastic band. The atom was also dropped into the widest channel in r²SCAN+rVV10 itself. The path is the lowest over all those hops, which may be joined through copies by symmetry. Hops that looked far lower than the highest weren't climbed. No path was tried on which the atom stays behind in place of one of the sheet's, so a lower route may exist.", "lab_check": "The barriers are unchecked, as we found no measured one for a metal's passage through a known opening. Against related measurements, mostly on supported sheets or bulk crystals, r²SCAN+rVV10 missed two of our marks. Taking a top under the free atom's energy plus 0.3 eV as passable, it gave 4 of 5 reported outcomes (3 of them inferred with DFT's help), but not the only one that was blocked, Au at bilayer silica. For K on graphene it gave a binding 46% (0.46 eV) stronger, and a height just over 7% lower, than those on graphite, against marks of 25% and 7%. It met our marks on 6 bond lengths in graphene's holes (1.2% off on average; 4 are EXAFS fits of N-doped carbon powders) and on adatoms' sites and magnetism (5 of 6 right, but not Co's site).", "known_errors": "The search can miss a lower path or minimum. A second one, with other random starts and twice the effort, moved 5 of 58 random cases' barriers by over 0.1 eV: one down by 0.4 eV (53%), and four up by 8 to 14%. Another learned potential led DFT to a barrier over 0.1 eV lower in 2 of 27 (by 4 to 5%), and to such a deeper minimum in 1 of 28 (by 7% of its binding). Cells about twice as large moved 10 barriers by 0.05 eV on average (1.5% of their mean, but 45% of the smallest), and their binding energies by up to 7%, though the cases that depend most on the k-mesh weren't among them. In 4 cases VASP, on the same structures, differed by up to 0.02 eV in the barrier (at most 8%) and up to 0.13 eV in the binding energy (29% of that one).", "definitions": "A minimum counts if the guest has pulled none of the sheet's atoms from its place and lies within 3.1 Å of the defect's axis, or else only where no other was found. A landing is the lowest such one that an atom dropped from that side relaxed into, which can lie within the sheet, or at which the proposed paths stopped at over 0.5 Å from the middle on that side, if the way from there has the same top. A barrier is the path's top over that landing, so it leaves out the energy to get away again afterwards. The binding energy is the free atom's and the empty sheet's, less that of the deepest minimum that counts, which needn't lie on the path. A height is over the sheet's middle plane, as that lies about the atom. The solid metal is hcp Ti.", "empty_sheet": {"cell": "N3C68", "unstrained_lattice_constant_A": 2.455, "faces_are_alike": true, "widest_straight_channel_radius_to_the_nuclei_A": 1.5, "buckling_A": 0.37, "cell_moment_muB": {"r²SCAN+rVV10": 1.0, "HSE06+rVV10": 1.0, "rev-vdW-DF2": 0.68, "RPBE": 0.87}, "work_function_of_the_upper_face_eV": 4.62, "about": "This is the lowest form that was found from starts near the plain cut. One whose atoms have hopped to other sites could be lower.", "largest_move_as_the_opening_relaxed_A": 0.21}, "free_atom_moment_muB": {"r²SCAN+rVV10": 4.0, "HSE06+rVV10": 2.0, "rev-vdW-DF2": 3.47, "RPBE": 3.67}, "outcome": "In r²SCAN+rVV10 the opening holds the atom 4.6 eV more tightly than the perfect sheet does, so getting away costs more than passing.", "energies": {"barrier_from_above_eV": {"r²SCAN+rVV10": 2.29, "HSE06+rVV10": 2.43, "rev-vdW-DF2": 2.15, "RPBE": 2.28}, "binding_energy_eV": {"r²SCAN+rVV10": 6.06, "HSE06+rVV10": 5.88, "rev-vdW-DF2": 6.44, "RPBE": 5.61}, "top_over_the_free_atom_eV": {"r²SCAN+rVV10": -3.77, "HSE06+rVV10": -3.45, "rev-vdW-DF2": -4.29, "RPBE": -3.34}, "deepest_minimum_over_the_solid_metal_eV": {"r²SCAN+rVV10": -1.18}, "top_over_the_solid_metal_eV": {"r²SCAN+rVV10": 1.1}, "deepest_minimum_over_an_adatom_on_the_perfect_sheet_eV": {"r²SCAN+rVV10": -4.56, "HSE06+rVV10": -4.54, "rev-vdW-DF2": -4.67, "RPBE": -4.49}, "top_over_an_adatom_on_the_perfect_sheet_eV": {"r²SCAN+rVV10": -2.27, "HSE06+rVV10": -2.11, "rev-vdW-DF2": -2.53, "RPBE": -2.21}}, "agreement": {"barrier_from_above": "The 4 functionals span 0.28 eV (12% of r²SCAN+rVV10's value), and agree on the sign.", "binding_energy": "The 4 functionals span 0.83 eV (14% of r²SCAN+rVV10's value), and agree on the sign.", "top_over_the_free_atom": "The 4 functionals span 0.95 eV (25% of r²SCAN+rVV10's value), and agree on the sign."}, "rates": {"about": "log₁₀ of the passages a second of an atom at the upper landing, by Arrhenius's law with an assumed, and not calculated, attempt frequency of 10¹³ per second. It leaves out getting away on the far side, and the atom's leaving by easier ways.", "at_100_C": {"r²SCAN+rVV10": -17.9, "HSE06+rVV10": -19.8, "rev-vdW-DF2": -16.0, "RPBE": -17.8, "spread_in_decades": 3.8}, "at_400_C": {"r²SCAN+rVV10": -4.1, "HSE06+rVV10": -5.2, "rev-vdW-DF2": -3.1, "RPBE": -4.1, "spread_in_decades": 2.1}}, "landing_from_above": {"height_A": 1.33, "nearest_neighbours_A": {"N": [1.93, 1.94, 1.94]}, "guest_hirshfeld_moment_muB": 1.57, "guest_bader_charge_e": 1.42, "largest_move_of_a_sheet_atom_A": 0.61, "cell_moment_muB": {"r²SCAN+rVV10": 1.97, "HSE06+rVV10": 1.96, "rev-vdW-DF2": 1.93, "RPBE": 2.01}, "about_the_moments": "On the finer k-mesh r²SCAN+rVV10 gives the cell 1.75 μB, so these moments, and the splitting of any levels, come partly from the coarser one.", "work_function_of_the_upper_face_eV": 2.9}, "top_of_the_path": {"height_A": 0.0, "nearest_neighbours_A": {"N": [1.82, 1.82, 1.82], "C": [2.35, 2.36, 2.53, 2.54]}, "guest_hirshfeld_moment_muB": 0.61, "guest_bader_charge_e": 1.71, "largest_move_of_a_sheet_atom_A": 0.95, "cell_moment_muB": {"r²SCAN+rVV10": 1.0, "HSE06+rVV10": 1.0, "rev-vdW-DF2": 0.98, "RPBE": 1.0}, "work_function_of_the_upper_face_eV": 4.12, "energy_of_bending_the_sheet_alone_eV": 2.72}, "path": {"about": "From above to below, in r²SCAN+rVV10, without the finer mesh. Energies count from the landing from above, and the images' include the smearing's entropy.", "steps": [{"minimum_eV": 0.0, "height_A": 1.33, "nearest_neighbours_A": {"N": [1.93, 1.94, 1.94]}}, {"hop": "climbed", "top_eV": 2.22, "images_height_A": [1.33, 1.24, 1.05, 0.0, -1.19, -1.32], "images_eV": [0.0, 0.16, 0.54, 2.22, 0.28, 0.01], "images_cell_moment_muB": [2.0, 2.0, 2.0, 1.0, 2.0, 2.0]}, {"minimum_eV": 0.0, "height_A": -1.33, "nearest_neighbours_A": {"N": [1.93, 1.94, 1.94]}}], "crosses_this_far_from_the_axis_A": 0.2}, "structures": {"about": "Cartesian positions in Å, from r²SCAN+rVV10, of the guest and of 24 of the sheet's atoms about its way.", "cell": [[14.728, 0.0, 0.0], [-7.364, 12.755, 0.0], [0.0, 0.0, 14.0]], "empty": ["N 1.30 -0.75 -0.04", "C -1.17 2.14 -0.05", "N -0.01 1.50 -0.17", "C -1.22 3.56 -0.01", "C 1.27 -2.08 0.02", "C 2.47 -2.84 0.02", "C 2.44 -0.06 -0.05", "C 3.70 -0.72 -0.03", "C 1.16 2.13 -0.10", "C 2.41 1.39 -0.09", "C 0.00 4.27 -0.02", "C 1.22 3.56 -0.03", "C 3.70 -2.13 0.00", "C 3.64 2.10 -0.06", "C -3.69 -0.72 0.01", "C -3.69 -2.13 0.02", "C -2.47 -2.83 0.03", "C -2.44 -0.05 0.07", "N -1.30 -0.74 0.20", "C -3.65 2.10 0.01", "C -2.41 1.39 0.01", "C 0.00 -4.20 0.05", "C -1.26 -2.08 0.10", "C 0.00 -2.78 0.07"], "landing_from_above": ["Ti 0.00 0.02 1.60", "N 1.37 -0.78 0.48", "C -1.21 2.16 0.20", "N 0.01 1.56 0.43", "C -1.23 3.56 0.02", "C 1.27 -2.12 0.24", "C 2.47 -2.84 0.04", "C 2.49 -0.04 0.23", "C 3.71 -0.72 0.03", "C 1.21 2.16 0.20", "C 2.43 1.40 0.19", "C 0.00 4.26 -0.02", "C 1.23 3.56 0.02", "C 3.70 -2.13 -0.01", "C 3.67 2.12 0.05", "C -3.71 -0.72 0.04", "C -3.70 -2.14 0.00", "C -2.47 -2.85 0.05", "C -2.49 -0.04 0.24", "N -1.37 -0.79 0.51", "C -3.66 2.11 0.05", "C -2.43 1.40 0.20", "C 0.00 -4.22 0.07", "C -1.28 -2.13 0.25", "C 0.00 -2.79 0.22"], "top_of_the_path": ["Ti 0.18 0.10 0.00", "N 1.50 -0.79 0.89", "C -1.20 2.18 -0.47", "N 0.07 1.69 -0.88", "C -1.23 3.57 -0.24", "C 1.29 -2.13 0.46", "C 2.48 -2.85 0.23", "C 2.51 -0.04 0.24", "C 3.72 -0.72 0.08", "C 1.23 2.20 -0.24", "C 2.42 1.40 0.01", "C 0.00 4.28 -0.16", "C 1.24 3.59 -0.08", "C 3.71 -2.14 0.15", "C 3.66 2.12 0.01", "C -3.73 -0.73 -0.15", "C -3.71 -2.14 -0.01", "C -2.50 -2.87 0.14", "C -2.52 -0.05 -0.23", "N -1.40 -0.81 -0.02", "C -3.66 2.11 -0.25", "C -2.41 1.39 -0.36", "C 0.00 -4.23 0.25", "C -1.30 -2.16 0.20", "C 0.00 -2.79 0.35"]}, "run_times": ["relaxation with r²SCAN+rVV10 in our DFT code (2 atoms): 4 s on 8 vCPUs (AMD EPYC).", "starting structures, relaxed by the learned potential PET-MAD-S 1.6 (71 atoms): 63 s on 4 vCPUs (AMD EPYC).", "r²SCAN+rVV10 relaxations in our DFT code, with searches for lower electronic states, 8 runs (71 to 72 atoms): 146 to 633 s each on 16 vCPUs (AMD EPYC).", "a search for resting places and paths, by the learned potential PET-MAD-S 1.6 (72 atoms): 750 s on 8 vCPUs (AMD EPYC).", "r²SCAN+rVV10 climbing elastic band in our DFT code, with a search for lower electronic states at its top (72 atoms): 1,584 s on 16 vCPUs (AMD EPYC).", "single points in our DFT code, with searches for lower electronic states, by r²SCAN+rVV10, rev-vdW-DF2, RPBE, 4 runs (1 to 72 atoms): 305 to 861 s each on 16 vCPUs (AMD EPYC).", "HSE06+rVV10 single point in our DFT code, started from r²SCAN+rVV10's, with searches for lower electronic states, 2 runs (71 to 72 atoms): 43 to 45 s each on one H200.", "HSE06+rVV10 single point in our DFT code, started from r²SCAN+rVV10's, with searches for lower electronic states, 2 runs (1 to 72 atoms): 19 to 31 s each on one H100.", "single points in our DFT code, with searches for lower electronic states, by r²SCAN+rVV10 (71 atoms): 96 s on 16 vCPUs (AMD EPYC).", "r²SCAN+rVV10 single points of the free atom in our DFT code, from 2 starts of its spin, with searches for lower electronic states (1 atoms): 123 s on 8 vCPUs (AMD EPYC).", "rev-vdW-DF2 single points of the free atom in our DFT code, from 2 starts of its spin, with searches for lower electronic states (1 atoms): 105 s on 8 vCPUs (Intel Xeon).", "RPBE single points of the free atom in our DFT code, from 2 starts of its spin, with searches for lower electronic states (1 atoms): 50 s on 8 vCPUs (AMD EPYC).", "HSE06+rVV10 single points of the free atom in our DFT code, from 2 starts of its spin, with searches for lower electronic states (1 atoms): 210 s on 8 vCPUs (AMD EPYC).", "r²SCAN+rVV10 relaxation of the solid metal in our DFT code (2 atoms): 12 s on 8 vCPUs (AMD EPYC)."]}